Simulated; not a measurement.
{"formula": "TiIrPtZn", "space_group": "I-4m2", "property": "phonon-limited electrical resistivity", "method": {"name": "Harmonic phonons and their coupling to the electrons by linear response in r²SCAN, without spin–orbit coupling, and then the Boltzmann equation, whose result our own script scales to the converged plasma energy", "program": "dft", "known_error": "In our tests it gave 0.35 to 1.6 times the measured resistivities of 37 compounds, and typically 0.85 times."}, "notes": ["The mesh of phonons stands for a supercell 12 Å wide. The electrons' smearing of 0.4 eV, with which the phonons were calculated, can hide a weak charge-density wave. For the sums over the Fermi surface, the phonons and their coupling were interpolated onto a much denser mesh.", "The resistivity that is given without an axis is the inverse of the conductivity's mean over directions, the mean free path is a mean too, and the plasma energy a root mean square.", "Spin–orbit coupling is left out, which may matter with Ir and Pt.", "In our tests on 20 superconductors, λ in r²SCAN was typically 1.5 times the value inferred from experiment."], "caution": "Some of these results are doubtful; see the notes after them.", "structure": {"cell": {"a": 4.038, "c": 7.059}, "sites": [["Ti", "2a", 0, 0, 0], ["Ir", "2c", 0, 0.5, 0.25], ["Pt", "2d", 0, 0.5, 0.75], ["Zn", "2b", 0, 0, 0.5]], "relaxed_in": "r²SCAN", "starting_structure": "a calculated one from the Alexandria database"}, "values": {"resistivity_300K_microohm_cm": 10, "resistivity_by_axis_300K_microohm_cm": {"a": 32, "c": 4.2}, "resistivity_rise_300K_percent_per_K": 0.36, "resistivity_77K_microohm_cm": 1.6, "resistivity_of_8nm_wire_along_best_of_three_axes_300K_microohm_cm": 5.9, "current_weighted_mean_free_path_300K_nm": 13, "drude_lifetime_300K_fs": 18, "electronic_thermal_conductivity_by_wiedemann_franz_300K_W_per_m_K": 73, "plasma_energy_eV": 5.3, "plasma_energy_by_axis_eV": {"a": 2.9, "c": 8.1}, "root_mean_square_fermi_speed_1e6_m_per_s": 0.69, "states_of_both_spins_at_fermi_level_per_eV_per_atom": 0.32, "electron_phonon_coupling_lambda": 0.24, "transport_electron_phonon_coupling": 0.25, "phonon_energy_below_which_half_of_the_transport_coupling_lies_meV": 15, "phonon_energy_below_which_half_of_the_resistivity_at_77K_lies_meV": 12}, "ground_state": {"method": "r²SCAN", "program": "dft", "energy_above_hull_meV_per_atom": 4, "magnetic_order": "none"}, "notes_on_the_results": {"notes": ["In μΩ cm, the resistivity is 1207 times the transport coupling, λ_tr, over the square of the plasma energy in eV, times 0.95 for how fully 300 K excites the phonons, and times 0.95 for the rest: the current favours the states that scatter least, and the bands change within kT of the Fermi level. The rise with temperature and the value at 77 K are by Ziman's formula, which at 77 K lay 10 to 80% above the full Boltzmann equation in our tests.", "The wire is a square one along c, the best of three directions at right angles, whose walls scatter every electron diffusely. Wires in other directions may differ: in our two tests on cubic metals, they gave up to 7% more in NiAl, and about twice as much in ReO₃.", "The mean free path isn't scaled to the converged plasma energy, and its convergence with the mesh for the Fermi surface wasn't checked. With an eighth of the points on the mesh for the Fermi surface, the resistivity comes out within 1%, and the wire's differs by under 1%. The full mesh's density of states is within 3% of the converged one. The phonons' own mesh wasn't refined. The phonons were calculated directly at none of the wavevectors that would double the primitive cell, so an instability there could be missed."]}, "run_times": {"this_property": ["r²SCAN single point (4 atoms, 144 k-points): 5 s on 4 vCPUs (Intel Xeon).", "r²SCAN relaxation (4 atoms, 9×9×9 k-mesh, 4 steps): 14 s on 4 vCPUs (Intel Xeon).", "r²SCAN relaxation (4 atoms, 3,888 k-points, 4 steps): 16 s on 16 vCPUs (Intel Xeon).", "r²SCAN DFPT electron–phonon coupling with its ground state, Boltzmann resistivity and Eliashberg equations (4 atoms, 9×9×9 k-mesh, 3×3×3 q-mesh, 20×20×20 fine k- and q-mesh): 41 min on 16 vCPUs (Intel Xeon).", "Together these used 11 vCPU-hours."]}}